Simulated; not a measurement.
{"formula": "MnTeSe", "space_group": "F-43m", "property": "Bader charges", "method": {"name": "r²SCAN, with Bader's analysis of the density", "program": "our DFT code", "known_error": "In our tests on over 100 crystals, our DFT code's and VASP's mean charges of an element differed by 0.01 e in the median, and by about 0.3 e at most, in perchlorates, where our DFT code's match a calculation with all the electrons."}, "notes": ["A Bader charge is not an oxidation state: in a salt it's usually smaller, and in an alloy it also counts how the atoms share the space.", "Our own script averages the atoms' charges, and gives any maximum of the density on a bond between two like atoms of a non-metal or metalloid to those atoms.", "Electrons between the atoms, as in an electride, count as an atom's unless the density has a maximum there.", "The values leave out spin–orbit coupling.", "The remaining notes are on the crystal's structure and ground state.", "r²SCAN can give a metal moments that are too large, or that the real one lacks, and can choose the wrong order.", "r²SCAN's large moments on Mn made several metals' volumes over 5% too large in our tests."], "caution": "The crystal's structure or ground state is in some doubt; see the notes after the results.", "values": {"mean_charges_e": {"Mn": 1.01, "Te": -0.29, "Se": -0.71}, "mean_basin_volumes_Å3": {"Mn": 11.2, "Te": 33.6, "Se": 29.4}}, "structure": {"cell": {"a": 10.592}, "sites": [["Mn", "16e", 0.1134, 0.1134, 0.1134], ["Te", "16e", 0.3699, 0.3699, 0.3699], ["Se", "16e", 0.879, 0.879, 0.879]], "relaxed_in": "r²SCAN", "starting_structure": "a calculated one from the Open Quantum Materials Database"}, "ground_state": {"method": "r²SCAN", "program": "our DFT code", "energy_above_hull_meV_per_atom": 83, "magnetic_order": "antiferromagnetic"}, "notes_on_the_results": {"notes": ["The remaining notes are on the crystal's structure and ground state.", "In its magnetic order, a distortion strains the crystal by up to 2.0% and shifts atoms by up to 0.07 Å, which is averaged out in the structure that is given.", "The ground state's bands, in r²SCAN, touch or overlap only slightly, and that functional can close a real gap.", "Spin–orbit coupling takes the ground state's density of states at the Fermi level from 0.15 to 0.22 per eV per atom."]}, "run_times": {"this_property": ["Our DFT code, r²SCAN single point with Bader charges (24 atoms, 216 k-points, spin-polarised): 2.7 min on 16 vCPUs (Intel Xeon)."]}}